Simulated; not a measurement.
{"formula": "TiNiRhPd", "space_group": "Pmmm", "property": "magnetic moments under pressure", "method": {"name": "r²SCAN, from cells of slightly less and more volume with the shape and atoms relaxed, at 0 K", "program": "dft", "known_error": "In our tests of r²SCAN on three strongly magnetic metals, the net moment's fall with pressure was within 12% of the measured one in two of them, but three times too small in YFe₂, and in 29 crystals whose d ln m/d ln V was 1 or more, another meta-GGA found no magnetic order in half, and typically differed by a factor of two in the rest."}, "notes": ["The remaining notes are on the crystal's structure and ground state.", "r²SCAN can give a metal moments that are too large, or that the real one lacks, and can choose the wrong order."], "structure": {"cell": {"a": 3.649, "b": 3.75, "c": 3.927}, "sites": [["Ti", "1a", 0, 0, 0], ["Ni", "1g", 0, 0.5, 0.5], ["Rh", "1f", 0.5, 0.5, 0], ["Pd", "1d", 0.5, 0, 0.5]], "relaxed_in": "r²SCAN", "starting_structure": "a calculated one from the Alexandria database"}, "values": {"log_moment_slope_with_log_volume": 1.77, "hydrostatic_bulk_modulus_GPa": 215}, "ground_state": {"method": "r²SCAN", "program": "dft", "energy_above_hull_meV_per_atom": 26, "magnetic_order": "ferromagnetic"}, "notes_on_the_results": {"notes": ["With 2% less and more volume (steps of 0.02 in ln V), and the shape and atoms relaxed, in the same magnetic order, the pressure changes by +4.51 and −4.10 GPa, which is a bulk modulus of 215 GPa. Each 1% of volume changes a by 0.31%, b by 0.32% and c by 0.36%.", "The integral of the spin density's size, which is 0.32 μB per atom, changes by −3.49% when squeezed and by +3.60% when stretched, so d ln m/d ln V is 1.77. The net moment changes by −0.007 and +0.006 μB per formula unit."]}, "run_times": {"this_property": ["r²SCAN relaxation in a fixed cell, 6 runs (4 atoms, 3,744 k-points, spin-polarised, 1 step): 15 to 25 s each on 16 vCPUs (AMD EPYC), summing to 1.9 min."]}}